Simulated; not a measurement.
{"material": "an amorphous solid of 80.0% TeO₂, 10.0% Li₂O, 10.0% Nb₂O₅ by moles", "nominal_atomic_percent": {"Li": 5.88, "Nb": 5.88, "O": 64.71, "Te": 23.53}, "how_its_cells_were_made": "The learned potential PET-MAD-S 1.6 cooled 6 melts of about 102 atoms (starting temperature 3500 to 3700 K) at 96 to 100 K/ps, with its pressure corrected to DFT's, to 45% of their starting temperature, and then to 300 K in a few ps. VASP, in r²SCAN+rVV10 without spin, then relaxed each glass's atoms and volume at 0 K. Springs kept the hot anions from pairing. So fast a quench leaves more disorder than a real glass has, and the composition may really crystallise or unmix.", "cell": "Number 5 of 6. One cell's values scatter about the glass's.", "atoms_in_the_cell": {"Li": 6, "Nb": 6, "O": 66, "Te": 24}, "structure": {"method": "A learned potential's quench, last relaxed in r²SCAN+rVV10 by our DFT code.", "cubic_cell_side_angstrom": 11.591, "positions_angstrom": {"Li": [[2.39, 9.02, 4.25], [8.63, 11.5, 5.87], [10.43, 6.11, 7.69], [4.02, 8.19, 0.16], [9.19, 4.74, 10.17], [10.48, 1.8, 0.35]], "Nb": [[7.13, 2.84, 5.14], [2.25, 4.55, 0.54], [1.95, 4.89, 8.09], [8.52, 5.94, 4.95], [11.18, 10.47, 3.85], [4.27, 7.52, 8.66]], "O": [[7.41, 0.86, 0.83], [5.94, 7.39, 7.82], [8.28, 6.31, 7.86], [8.16, 7.03, 0.18], [11.39, 9.34, 5.45], [2.71, 2.85, 11.23], [8.3, 1.8, 5.98], [2.07, 7.07, 4.44], [0.32, 3.0, 0.93], [9.93, 9.36, 3.02], [9.93, 0.43, 10.45], [9.45, 2.01, 2.15], [5.49, 3.75, 4.11], [9.68, 10.74, 7.31], [2.66, 1.24, 2.18], [3.81, 5.26, 0.32], [7.54, 10.96, 10.16], [4.46, 8.35, 4.52], [4.77, 7.62, 1.81], [4.18, 9.62, 8.62], [10.36, 6.1, 9.85], [7.4, 4.62, 6.01], [5.07, 11.53, 1.95], [9.98, 8.05, 7.49], [10.53, 1.89, 8.26], [6.96, 1.68, 3.45], [11.0, 4.29, 3.17], [1.35, 0.24, 11.47], [1.37, 6.34, 1.21], [3.64, 5.73, 8.71], [4.01, 11.26, 5.65], [5.4, 7.51, 10.4], [8.49, 3.91, 3.97], [6.82, 10.87, 5.16], [2.48, 5.04, 6.34], [0.2, 11.5, 2.22], [1.45, 11.24, 7.27], [2.41, 3.12, 8.6], [3.25, 0.63, 9.58], [0.46, 1.99, 5.89], [10.07, 5.76, 5.75], [10.61, 7.46, 1.24], [2.18, 4.05, 2.48], [9.51, 2.99, 10.76], [2.82, 8.02, 10.0], [1.34, 5.11, 10.41], [10.07, 0.12, 4.45], [7.2, 5.2, 10.12], [5.99, 0.13, 7.69], [6.0, 2.62, 9.05], [8.1, 8.5, 9.51], [0.96, 6.62, 8.37], [9.07, 6.15, 3.02], [4.89, 2.8, 1.66], [3.63, 10.1, 11.42], [5.64, 2.54, 6.29], [6.33, 6.3, 3.62], [8.6, 3.83, 8.34], [7.13, 4.38, 1.71], [1.55, 11.1, 4.46], [1.05, 8.85, 2.73], [3.34, 7.66, 6.87], [7.88, 7.58, 5.45], [0.09, 4.27, 7.65], [9.4, 9.72, 0.42], [6.64, 9.64, 0.9]], "Te": [[6.43, 6.32, 11.44], [9.15, 4.33, 2.23], [11.12, 9.59, 7.31], [3.55, 6.51, 5.38], [0.41, 7.09, 2.67], [1.79, 1.77, 10.0], [0.39, 6.81, 10.2], [2.73, 10.03, 9.78], [10.67, 2.99, 6.69], [5.53, 10.35, 6.34], [0.65, 2.9, 2.75], [6.11, 11.16, 0.06], [8.92, 8.28, 1.63], [7.03, 4.82, 8.13], [1.95, 11.15, 1.52], [5.42, 4.67, 2.51], [8.95, 1.82, 9.46], [2.11, 0.64, 5.88], [9.22, 10.09, 10.13], [4.92, 1.73, 7.88], [8.25, 0.63, 2.53], [7.92, 8.19, 7.61], [5.83, 8.13, 3.21], [4.53, 1.45, 2.9]]}}, "density": {"method": "The volume that VASP's r²SCAN+rVV10 gave after the learned potential's quench.", "known_error": "It was 4% from the measured density (root mean square) in 45 oxide glasses and dense films.", "g_per_cm3": 5.03}, "thermal_conductivity": {"method": "Calculated by the harmonic theory of Allen and Feldman, in r²SCAN+rVV10 without spin, by our plane-wave PAW DFT code. That relaxed the cell's atoms again at its volume, to 0.003 eV/Å, and found its force constants by perturbation theory, at 500 eV and Γ. They were interpolated to 4×4×4 wavevectors, with the long-ranged forces of the Born charges. A mode's diffusivity sums its couplings to the others by the heat flux, and we gave that sum's delta function a Gaussian's standard deviation of 0.93 meV, which is four spacings of the lower half of the modes. The modes have Bose–Einstein statistics, and the structure is frozen at every temperature. Anharmonicity, the long free paths of sound waves, any electrons' heat and a film's interfaces are left out.", "known_error": "It usually reads low, and it failed its check on films. For about 55 bulk oxide glasses at room temperature, it gave a median 0.8 of the measured value, and 0.65 to 1.1 for eight in ten. About a quarter of those were measured as diffusivities, which we multiplied by our own heat capacities. For 19 oxide and nitride films the median was 0.8 too, but that range was 0.5 to 1.6, and it predicted the changes between one laboratory's films no better than assuming none. In–Zn and In–Ga–Zn oxides read 0.45 to 0.75, and no oxide of Hf or Zr could be checked. Other temperatures are nearly unchecked, and the cold values can be much lower still, as Si₃N₄'s was at 100 K.", "at_300_k_w_per_m_k": 0.531, "along_x_y_and_z_at_300_k_w_per_m_k": [0.51, 0.545, 0.54], "by_temperature_w_per_m_k": {"100 K": 0.299, "150 K": 0.388, "200 K": 0.452, "250 K": 0.498, "300 K": 0.531, "400 K": 0.575, "500 K": 0.6, "600 K": 0.616}}, "dielectric_response": {"method": "Perturbation theory in r²SCAN+rVV10 by our DFT code, on a shifted 2×2×2 mesh, with the ions' part from the harmonic modes at Γ. One soft mode can dominate that part in a cell.", "known_error": "These weren't themselves checked against measurements. In 356 oxide cells both constants were a median 2% above those of a method in VASP, whose static constant erred by about 25% against measured oxides. That one was 1.6 to 1.8 times too high for five of nine films with much La or Zr, and only 0.4 to 0.6 of the four highest measured constants, those of Nb₂O₅, SrTa₂O₆, LaLuO₃ and a bismuth borate.", "electronic_dielectric_constant": 4.36, "static_dielectric_constant": 20.2, "mean_born_charges_e": {"Li": 1.17, "Nb": 5.84, "O": -2.18, "Te": 4.24}}, "run_times": ["r²SCAN+rVV10 relaxation, perturbation theory with a field and Allen–Feldman sums in our DFT code (102 atoms): 671 s on 16 vCPUs (AMD EPYC)."]}